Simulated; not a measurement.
{"formula": "MnFe2O4", "space_group": "Fd-3m", "property": "relaxed structure and ground state", "method": {"name": "RPBE", "program": "dft", "in_general": "The crystal is relaxed with density functional theory in a plane-wave PAW code, using RPBE, a GGA functional, with spin. DFT starts from a learned potential's guess (PET-MAD or PET-OMat) where that lies near the starting structure, and from the starting structure too where the guess goes far. A few collinear magnetic orders are tried wherever a moment survives, and the relaxation keeps the starting symmetry unless such an order lowers it. All this is at 0 K, for perfectly ordered crystals, without zero-point energy, spin–orbit coupling, a Hubbard U or long-range dispersion forces.", "caveats": ["The ground state's runs didn't search the filling of the open d or f shell, so a state of lower energy, perhaps with a gap, may have been missed.", "It is calculated as a normal spinel, with all the Mn on the tetrahedral sites. Real samples are partly inverted."]}, "values": {"volume_Å3_per_atom": 11.19, "density_g_per_cm3": 4.89, "formation_energy_eV_per_atom": -1.251, "band_gap_eV": 0.0, "magnetic_order": "ferrimagnetic", "net_spin_moment_μB_per_formula_unit": 5.0, "largest_atomic_spin_moment_μB": 3.69}, "structure": {"origin_choice": 2, "cell": {"a": 8.558}, "sites": [["Mn", "8a", 0.125, 0.125, 0.125], ["Fe", "16d", 0.5, 0.5, 0.5], ["O", "32e", 0.2563, 0.2563, 0.2563]], "relaxed_in": "RPBE", "starting_structure": "a measured one from the Crystallography Open Database", "before_relaxation": {"space_group": "Fd-3m", "origin_choice": 2, "cell": {"a": 8.498}, "sites": [["Mn", "8a", 0.125, 0.125, 0.125], ["Fe", "16d", 0.5, 0.5, 0.5], ["O", "32e", 0.2639, 0.2639, 0.2639]]}}, "measured": ["The calculation began from the structure of COD 1528316 (Antic et al., The Journal of Physical Chemistry B, 2004)."], "notes_on_the_results": {"notes": ["Relaxed MnFe₂O₄: space group Fd-3m, 14 atoms in the primitive cell, 11.19 Å³ per atom, 4.89 g/cm³", "Neighbours: Mn has 4 O at 1.95 Å [MnO₄ tetrahedron]. Fe has 6 O at 2.09 Å [FeO₆ octahedron, angles 87 to 93°]. O has 1 Mn at 1.95 Å and 3 Fe at 2.09 Å. The shortest Fe–Fe distance is 3.03 Å, Mn–Fe 3.55 Å and Mn–Mn 3.71 Å.", "Formation energy: −1.251 eV per atom, from α-Mn (space group I-43m, taken as ferrimagnetic, unlike the real metal), ferromagnetic bcc Fe (space group Im-3m) and O₂ molecules.", "Magnetism: ferrimagnetic, with a net moment of 5.00 μB per formula unit (μ₀M = 0.744 T). Spins are parallel out to 3.03 Å, and opposed in all of the Fe–Mn pairs at 3.55 Å and in none of the Mn–Mn pairs at 3.71 Å. The moments within atomic spheres, whose radii are about 0.4 of each atom's shortest bond and so grow with it, are Mn −3.31, Fe 3.69, O 0.24 μB.", "This is the lowest state found from 18 collinear starts. On the structure relaxed from parallel spins, rougher runs with fewer k-points give the states these energies in meV per Mn or Fe atom, by the share of pairs that are opposed: this order (none of Fe–Fe at 3.06 Å, all of Fe–Mn at 3.59 Å and none of Mn–Mn at 3.75 Å), −312; half of Fe–Fe at 3.06 Å, 3/4 of Fe–Mn at 3.59 Å and none of Mn–Mn at 3.75 Å, −263; 2/3 of Fe–Fe at 3.06 Å, half of Fe–Mn at 3.59 Å and half of Mn–Mn at 3.75 Å, −217; parallel, 0. With each relaxed and with the full k-points, this state lies 343 meV per Mn or Fe atom below parallel spins. The list leaves out further states, from −212 up.", "Band gap (RPBE): none, as the valence and conduction bands overlap, by at least 0.05 eV. The density of states at the Fermi level, averaged over about 0.1 eV, is 0.17 per eV per atom. Its spin polarisation is 100%, in favour of the minority spin. It is a half-metal: the majority spin has a gap of 2.64 eV, with the Fermi level 0.36 eV above the gap's lower edge."]}, "run_times": {"this_calculation": ["RPBE single point, 22 runs (spin-polarised): from 6 s (14 atoms, 5×5×5 k-mesh, light settings) to 80 s (28 atoms, 64 k-points, light settings) on 4 vCPUs, summing to 5.8 min.", "RPBE single point (28 atoms, 64 k-points, spin-polarised, light settings): 1.7 min on 16 vCPUs (Intel Xeon).", "RPBE relaxation, 2 runs (14 atoms, 6×6×6 k-mesh, spin-polarised): 60 s (5 steps) and 66 s (6 steps) on 4 vCPUs (Intel Xeon).", "RPBE single point with band energies, 2 runs (14 atoms, 8×8×8 k-mesh, spin-polarised): 8 s (bands at 68 k-points) and 15 s (bands at 179 k-points) on 16 vCPUs (Intel Xeon).", "RPBE single point with band energies, 3 runs (14 atoms, 8×8×8 k-mesh, spin-polarised): from 16 s (bands at 6 k-points) to 17 s (bands at 22 k-points) on 4 vCPUs (AMD EPYC), summing to 49 s.", "Together these used 69 vCPU-minutes."]}}